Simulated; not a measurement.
{"formula": "BaRh2SnGe", "space_group": "I4mm", "property": "electric field gradients and quadrupole couplings", "method": {"name": "r²SCAN", "program": "dft", "known_error": "In our tests on 74 crystals, 83 quadrupole couplings of various elements lay typically 10% from the measured ones, and within 25% four times in five, though small ones can be far off."}, "notes": ["The gradients are for atoms at rest. Vzz is the tensor's principal value of largest size. A coupling is the size of eQVzz/h, for the isotope's tabulated quadrupole moment Q (Stone, IAEA, INDC(NDS)-0833, 2021).", "Spin–orbit coupling is left out, which can move the gradients at and beside Sn. In our tests it moved some heavy elements' by next to nothing, and Bi's in Bi₂Se₃ by over half."], "caution": "Some of these results are doubtful; see the notes after them.", "structure": {"cell": {"a": 4.306, "c": 12.368}, "sites": [["Ba", "2a", 0, 0, 0], ["Rh", "4b", 0, 0.5, 0.2309], ["Sn", "2a", 0, 0, 0.3499], ["Ge", "2a", 0, 0, 0.6402]], "relaxed_in": "r²SCAN", "starting_structure": "a calculated one from the Open Quantum Materials Database"}, "values": {"sites": {"Ba": {"Vzz_1e21_V_per_m2": -11.2, "asymmetry": 0.0, "Vzz_axis": "along c", "isotope": "137Ba", "quadrupole_coupling_size_MHz": 63.7, "highest_NQR_line_MHz": 31.8}, "Rh": {"Vzz_1e21_V_per_m2": -0.37, "asymmetry": 0.08}, "Sn": {"Vzz_1e21_V_per_m2": 1.81, "asymmetry": 0.0}, "Ge": {"Vzz_1e21_V_per_m2": 7.58, "asymmetry": 0.0, "isotope": "73Ge", "quadrupole_coupling_size_MHz": 35.9, "highest_NQR_line_MHz": 5.99}}}, "ground_state": {"method": "r²SCAN", "program": "dft", "energy_above_hull_meV_per_atom": 6, "magnetic_order": "none"}, "notes_on_the_results": {"notes": ["At Rh, Sn and Ge, a coarser mesh of k-points may change the gradient by up to a quarter, or by 0.04 × 10²¹ V/m² where it is small."]}, "run_times": {"this_property": ["r²SCAN single point with electric field gradients (5 atoms, 4,000 k-points): 16 s on 16 vCPUs (AMD EPYC).", "r²SCAN single point with electric field gradients (5 atoms, 1,728 k-points): 34 s on 4 vCPUs (AMD EPYC).", "Together these used 6.5 vCPU-minutes."]}}